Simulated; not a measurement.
{"formula": "Tm5Co4Si14", "space_group": "P2_1/c", "property": "electric field gradients and quadrupole couplings", "method": {"name": "r²SCAN", "program": "our DFT code", "known_error": "In our tests on 74 crystals, none a known magnet or with a U, 83 quadrupole couplings lay typically 10% from the measured ones, but small ones can be far off, and in four salts with nearly degenerate d orbitals Fe's Mössbauer splittings were mostly 1.6 to 3 times too large."}, "notes": ["The gradients are for atoms at rest. Vzz is the tensor's principal value of largest size. A coupling is the size of eQVzz/h, for the isotope's tabulated quadrupole moment Q (Stone, IAEA, INDC(NDS)-0833, 2021). A site's number counts its element's sites in the structure's order.", "The gradients are those of the magnetic state, whose order, uneven filling of the orbitals or slight distortion can give a site a gradient or an asymmetry that the structure's symmetry forbids. Where it makes a site's atoms differ, the largest is given. An NQR line leaves out the hyperfine field of that order, which would split it.", "In our tests on five metals of lanthanides with 4f in the core, each relaxed in both codes, our DFT code's and VASP's gradients at atoms other than the lanthanide and Pt differed by up to a quarter, and small ones and their asymmetries by more.", "Any hyperfine field from the 4f moments of Tm is left out.", "The remaining notes are on the crystal's structure and ground state.", "Tm is calculated as trivalent, with its 4f electrons held in the core, so their moment and levels are left out. Its PAW file is pslibrary's, regenerated with an added f projector that was set by agreement with VASP.", "r²SCAN can give a metal moments that are too large, or that the real one lacks, and can choose the wrong order."], "caution": "Some of these results are doubtful; see the notes after them.", "structure": {"cell": {"a": 12.291, "b": 7.734, "c": 7.67, "beta": 98.74}, "sites": [["Tm", "2a", 0, 0, 0], ["Tm", "4e", 0.3639, 0.2477, 0.342], ["Tm", "4e", 0.3642, 0.7491, 0.3393], ["Co", "4e", 0.0003, 0.6277, 0.8714], ["Co", "4e", 0.2489, 0.5002, 0.5603], ["Si", "4e", 0, 0.1641, 0.3362], ["Si", "4e", 0.1771, 0.0059, 0.7686], ["Si", "4e", 0.1768, 0.2263, 0.5496], ["Si", "4e", 0.1774, 0.506, 0.8175], ["Si", "4e", 0.1769, 0.7261, 0.0375], ["Si", "4e", 0.4435, 0.0004, 0.6136], ["Si", "4e", 0.439, 0.0004, 0.108]], "relaxed_in": "r²SCAN", "starting_structure": "a measured one from the Crystallography Open Database"}, "values": {"sites": {"Tm1": {"Vzz_1e21_V_per_m2": null}, "Tm2": {"Vzz_1e21_V_per_m2": null}, "Tm3": {"Vzz_1e21_V_per_m2": null}, "Co1": {"Vzz_1e21_V_per_m2": -2.61, "asymmetry": 0.29, "Vzz_axis": "towards a neighbouring Si", "isotope": "59Co", "quadrupole_coupling_size_MHz": 26.5, "highest_NQR_line_MHz": 5.63}, "Co2": {"Vzz_1e21_V_per_m2": -2.47, "asymmetry": 0.46, "Vzz_axis": "towards a neighbouring Si", "isotope": "59Co", "quadrupole_coupling_size_MHz": 25.1, "highest_NQR_line_MHz": 5.25}, "Si1": {"Vzz_1e21_V_per_m2": -5.9, "asymmetry": 0.99}, "Si2": {"Vzz_1e21_V_per_m2": -2.22, "asymmetry": 0.92}, "Si3": {"Vzz_1e21_V_per_m2": 2.06, "asymmetry": 0.92}, "Si4": {"Vzz_1e21_V_per_m2": 2.22, "asymmetry": 0.99}, "Si5": {"Vzz_1e21_V_per_m2": -2.0, "asymmetry": 0.93}, "Si6": {"Vzz_1e21_V_per_m2": -2.07, "asymmetry": 0.63}, "Si7": {"Vzz_1e21_V_per_m2": 1.82, "asymmetry": 0.23}}}, "ground_state": {"method": "r²SCAN", "program": "our DFT code", "energy_above_hull_meV_per_atom": 0, "magnetic_order_without_4f_moments": "ferromagnetic", "kind_of_order_is_decided_in_this_method": false}, "notes_on_the_results": {"notes": ["In 10²¹ V/m², Vzz comes out as +1.99 (asymmetry 0.19) at Tm1, −6.58 (asymmetry 0.96) at Tm2 and −6.64 (asymmetry 0.83) at Tm3. That isn't given as a value, since the 4f electrons are frozen as a round shell, which leaves out their own gradient.", "By Löwdin's projections, Co1's d orbitals hold 8.01 electrons, and dxy + dx²−y² − (dxz + dyz)/2 − dz² is −0.05, with z along the axis of Vzz; Co2's d orbitals hold 8.04 electrons, and dxy + dx²−y² − (dxz + dyz)/2 − dz² is −0.09, with z along the axis of Vzz. These counts move charge from anions to cations, so they compare only between sites with like neighbours, and to about 0.03 electron. A positive imbalance makes Vzz more positive, but uneven p orbitals, which aren't counted, often outweigh it.", "At Si1, Si2, Si3, Si4, Si5, Si6 and Si7, a coarser mesh of k-points may change the gradient by up to a quarter, or by 0.04 × 10²¹ V/m² where it is small.", "Where the asymmetry is near 1, Vzz's sign and axis say little.", "The remaining notes are on the crystal's structure and ground state.", "The magnetic order is undecided, since the lowest states are too close to rank with confidence."]}, "run_times": {"this_property": ["Our DFT code, r²SCAN single point with electric field gradients, 2 runs (46 atoms, spin-polarised): 2.4 min (90 k-points) and 5.2 min (168 k-points) on 16 vCPUs (AMD EPYC).", "Our DFT code, r²SCAN single point (46 atoms, 140 k-points, spin-polarised): 7.3 min on 16 vCPUs (AMD EPYC).", "Together these used 4.0 vCPU-hours."]}}